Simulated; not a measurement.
{"formula": "BaRh2Si9", "space_group": "C2/c", "property": "point defect", "of": {"defect": "B on Si's site", "site": ["Si", "4e", 0, 0.7504, 0.25]}, "method": {"name": "HSE06 supercell at one k-point, with the atoms held where r²SCAN left them after a search in PBEsol, and corrected for its size", "program": "VASP 6.6.1, with our DFT code for the band gap and the permittivities, and pydefect 0.10.1 for the correction"}, "notes": ["This method can miss carriers that trap themselves on low-spin Co in its oxides, so it may miss one on Rh here, and a shallow level may in truth be deep.", "Only the nearest neighbours are listed, so longer bonds may be left out.", "A shallow level's depth isn't the hybrid's own, since the model takes its mass and permittivity from the study in r²SCAN.", "The remaining notes are on the crystal's structure and ground state.", "In an intermetallic compound, boride, carbide or silicide of a transition metal, the gap in r²SCAN can be too wide as well as too narrow."], "caution": "Some of these results are doubtful; see the notes after them.", "structure": {"cell": {"a": 6.235, "b": 21.366, "c": 6.249, "beta": 90.36}, "sites": [["Ba", "4e", 0, 0.1869, 0.25], ["Rh", "4e", 0, 0.569, 0.25], ["Rh", "4e", 0, 0.9318, 0.25], ["Si", "4e", 0, 0.7504, 0.25], ["Si", "8f", 0.0006, 0.3402, 0.5248], ["Si", "8f", 0.1264, 0.0435, 0.1113], ["Si", "8f", 0.128, 0.4555, 0.3889], ["Si", "8f", 0.2267, 0.159, 0.7528]], "relaxed_in": "r²SCAN", "starting_structure": "a calculated one from the Materials Project"}, "values": {"host_band_gap_eV": 0.34, "stable_charges": [0, -1], "transition_levels": [{"charges": "0/-1", "above_valence_band_eV": 0.0, "below_conduction_band_eV": 0.34, "kind": "shallow acceptor"}]}, "ground_state": {"method": "r²SCAN", "program": "our DFT code", "energy_above_hull_meV_per_atom": 11, "magnetic_order": "none"}, "notes_on_the_results": {"notes": ["Charges from +1 to −1 were calculated, in a supercell of 96 atoms whose images lie 12.5 Å apart. There, at one mean-value k-point, away from Γ, VASP relaxed ten defect structures with PBEsol, and then, with r²SCAN, the best at each charge that the defect held. A relaxation stops, often at its first step in the second functional, once it is predicted to gain under 4 meV more in the first or 8 meV in the second, and that gain is counted. One that runs out of steps may have up to 50 meV left. The size correction (after Kumagai and Oba) uses a static permittivity of 30 to 45 by axis, from our DFT code's perturbation theory with r²SCAN. That functional gives this crystal a direct gap of only 0.30 eV, so the permittivity is a rough one, from a coarse k-mesh that avoids the points of high symmetry. Of three sites it is on the one that is lowest at a charge of −1, by 0.79 and 1.25 eV in PBEsol. Its other charges were started only there, and on another site its levels may differ. Of the five sites that Si has, only three were calculated.", "VASP then ran HSE06 on two of the defect's structures and on the perfect cell, with the atoms held. Those are the states that were stable in r²SCAN or might become so, and the hybrid hasn't tested any other charge. The valence-band top is the perfect cell's highest level, moved by r²SCAN's step from its k-point to the true top, and the gap of 0.3 eV is HSE06's by our DFT code.", "As the Fermi level rises through the gap, the defect's charge goes from 0 to −1. (0/−1) is shallow: no deeper state of its hole was found, and a hydrogen-like model with a calculated band mass of 0.33 free-electron masses binds it by under 0.01 eV. No positive state was found to be stable in the gap.", "Counting from the valence-band top, the study from r²SCAN's energies, in the same gap, has (0/−1) shallow, under 0.01 eV from the valence-band top by a hydrogen-like model.", "At a charge of −1, it has 4 Si at 2.14 Å, where Si had 4 Si at 2.39 Å.", "In HSE06 some of the charge is in a band at a charge of 0, so that state is left out.", "These further numbers aren't settled. A state at a charge of 0 isn't counted, since some of the charge is in a band. If it is counted, then by HSE06's own states, at 0 and −1, (0/−1) lies 0.02 eV above the valence-band top. The energy of so spread a hole depends on the cell. At its one k-point, the perfect crystal's highest filled level lies 0.13 eV below the valence-band top, and the hole gains up to 0.08 eV by exchange with itself."], "on_the_method": {"known_error": "Only two deep acceptors' levels were checked, which were 0.06 and 0.13 eV deeper than measured."}}, "run_times": {"this_property": ["Our DFT code, r²SCAN single point (24 atoms, 24 k-points): 6 s on 4 vCPUs (AMD EPYC 9R45).", "Our DFT code, HSE06 single point with band energies, 3 runs (24 atoms, 36 k-points): from 2.4 min (bands at 5 k-points) to 3.9 min (bands at 10 k-points) on 32 vCPUs, summing to 8.8 min.", "Our DFT code, r²SCAN single point with band energies (24 atoms, 48 k-points, bands at 4 k-points): 24 s on 4 vCPUs (Intel Xeon Platinum 8375C).", "Our DFT code, r²SCAN DFPT permittivity and Born charges with their ground state (24 atoms, 36 k-points): 35 min on 4 vCPUs (Intel Xeon).", "Our DFT code, r²SCAN DFPT Γ-point phonons with their ground state (24 atoms, 36 k-points): 3.8 min on one H100 GPU.", "pydefect, finite-size charge corrections, 10 runs: 2 to 4 s each on 4 vCPUs, summing to 27 s.", "Its runs, timed or not, include those on the perfect crystal, and the semilocal search for the defect's structures."]}}